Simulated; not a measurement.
{"material": "amorphous Al₆₆La₃₄ oxide", "nominal_atomic_percent": {"Al": 26.4, "La": 13.6, "O": 60.0}, "how_its_cells_were_made": "The learned potential PET-MAD-S 1.6 cooled 6 melts of about 100 atoms (starting temperature 3300 to 3900 K) at 73 to 86 K/ps, with its pressure corrected to DFT's, to 45% of their starting temperature, and then to 300 K in a few ps. VASP, in r²SCAN+rVV10 without spin, then relaxed each glass's atoms and volume at 0 K. Springs kept the hot anions from pairing. So fast a quench leaves more disorder than a real glass has, and the composition may really crystallise or unmix.", "cell": "Number 2 of 6. One cell's values scatter about the glass's.", "atoms_in_the_cell": {"Al": 27, "La": 13, "O": 60}, "structure": {"method": "A learned potential's quench, last relaxed in r²SCAN+rVV10 by our DFT code.", "cubic_cell_side_angstrom": 10.892, "positions_angstrom": {"Al": [[1.17, 1.23, 3.92], [9.12, 1.69, 3.35], [5.85, 0.95, 4.21], [0.39, 9.64, 3.0], [3.63, 3.23, 3.97], [9.34, 8.95, 9.69], [9.78, 0.51, 0.73], [2.88, 5.44, 6.05], [7.55, 7.51, 8.13], [2.99, 9.96, 8.73], [4.56, 4.44, 8.17], [9.47, 5.49, 9.61], [9.08, 3.38, 0.79], [10.01, 10.24, 5.57], [8.27, 8.54, 3.86], [7.48, 4.57, 8.1], [0.26, 6.48, 0.53], [5.92, 9.91, 10.1], [6.96, 3.89, 2.7], [7.04, 1.47, 0.98], [0.99, 0.94, 7.14], [6.94, 9.87, 6.46], [8.74, 5.8, 5.43], [7.39, 3.24, 5.37], [5.48, 9.26, 2.4], [10.89, 7.08, 3.74], [0.99, 9.4, 10.88]], "La": [[3.41, 7.39, 10.2], [0.3, 3.66, 5.91], [3.56, 0.75, 1.21], [0.52, 7.56, 7.52], [8.82, 1.6, 8.53], [4.98, 1.31, 7.37], [7.27, 7.15, 0.75], [5.69, 6.66, 5.2], [3.0, 6.59, 2.62], [2.86, 9.3, 5.15], [4.88, 4.21, 0.42], [1.15, 3.67, 1.87], [1.69, 3.94, 9.33]], "O": [[7.64, 5.92, 6.85], [2.43, 4.25, 4.84], [8.34, 9.6, 5.31], [9.57, 7.65, 0.12], [7.18, 0.2, 7.68], [10.78, 2.47, 3.62], [1.57, 5.26, 7.18], [0.15, 10.28, 1.29], [0.21, 6.15, 9.47], [2.53, 2.14, 3.07], [7.15, 8.8, 2.59], [5.16, 9.09, 0.65], [6.56, 4.4, 4.33], [3.64, 5.34, 9.33], [10.46, 2.18, 0.62], [0.21, 9.23, 9.37], [4.71, 6.46, 0.89], [0.55, 9.27, 5.81], [2.68, 8.35, 8.1], [3.97, 4.44, 2.73], [7.05, 3.04, 7.06], [2.51, 10.18, 10.44], [0.28, 5.98, 2.42], [1.48, 7.88, 0.68], [6.02, 2.51, 2.02], [1.4, 8.16, 3.54], [6.03, 4.29, 9.05], [8.62, 3.26, 2.5], [6.44, 8.24, 6.92], [4.79, 2.21, 4.86], [7.18, 8.69, 9.66], [3.14, 6.96, 5.26], [8.46, 0.74, 1.91], [9.89, 8.47, 3.25], [10.43, 6.34, 5.29], [3.65, 2.96, 8.12], [1.85, 5.38, 0.5], [9.84, 4.88, 0.35], [9.16, 4.12, 8.52], [4.54, 5.18, 6.61], [10.15, 0.46, 6.89], [10.3, 0.11, 3.95], [2.51, 0.17, 7.5], [0.5, 2.38, 8.03], [5.62, 10.61, 5.5], [2.87, 2.7, 0.31], [7.57, 1.68, 4.44], [7.9, 2.53, 10.73], [7.92, 6.89, 4.34], [1.89, 10.6, 3.31], [6.97, 5.02, 1.39], [5.95, 0.62, 10.84], [9.08, 10.69, 10.2], [9.14, 8.22, 8.03], [4.54, 8.25, 3.47], [5.25, 0.06, 2.82], [7.83, 6.15, 9.33], [1.46, 1.54, 5.58], [8.96, 4.05, 5.36], [4.72, 10.15, 8.83]]}}, "density": {"method": "The volume that VASP's r²SCAN+rVV10 gave after the learned potential's quench.", "known_error": "It was 4% from the measured density (root mean square) in 45 oxide glasses and dense films.", "g_per_cm3": 4.49}, "thermal_conductivity": {"method": "Calculated by the harmonic theory of Allen and Feldman, in r²SCAN+rVV10 without spin, by our plane-wave PAW DFT code. That relaxed the cell's atoms again at its volume, to 0.003 eV/Å, and found its force constants by perturbation theory, at 500 eV and Γ. They were interpolated to 4×4×4 wavevectors, with the long-ranged forces of the Born charges. A mode's diffusivity sums its couplings to the others by the heat flux, and we gave that sum's delta function a Gaussian's standard deviation of 1.2 meV, which is four spacings of the lower half of the modes. The modes have Bose–Einstein statistics, and the structure is frozen at every temperature. Anharmonicity, the long free paths of sound waves, any electrons' heat and a film's interfaces are left out.", "known_error": "It usually reads low, and it failed its check on films. For about 55 bulk oxide glasses at room temperature, it gave a median 0.8 of the measured value, and 0.65 to 1.1 for eight in ten. About a quarter of those were measured as diffusivities, which we multiplied by our own heat capacities. For 19 oxide and nitride films the median was 0.8 too, but that range was 0.5 to 1.6, and it predicted the changes between one laboratory's films no better than assuming none. In–Zn and In–Ga–Zn oxides read 0.45 to 0.75, and no oxide of Hf or Zr could be checked. Other temperatures are nearly unchecked, and the cold values can be much lower still, as Si₃N₄'s was at 100 K.", "at_300_k_w_per_m_k": 0.889, "along_x_y_and_z_at_300_k_w_per_m_k": [0.83, 0.946, 0.892], "by_temperature_w_per_m_k": {"100 K": 0.406, "150 K": 0.588, "200 K": 0.722, "250 K": 0.819, "300 K": 0.889, "400 K": 0.979, "500 K": 1.03, "600 K": 1.06}}, "dielectric_response": {"method": "Perturbation theory in r²SCAN+rVV10 by our DFT code, on a shifted 2×2×2 mesh, with the ions' part from the harmonic modes at Γ. One soft mode can dominate that part in a cell.", "known_error": "These weren't themselves checked against measurements. In 356 oxide cells both constants were a median 2% above those of a method in VASP, whose static constant erred by about 25% against measured oxides. That one was 1.6 to 1.8 times too high for five of nine films with much La or Zr, and only 0.4 to 0.6 of the four highest measured constants, those of Nb₂O₅, SrTa₂O₆, LaLuO₃ and a bismuth borate.", "electronic_dielectric_constant": 3.35, "static_dielectric_constant": 15.3, "mean_born_charges_e": {"Al": 2.73, "La": 3.95, "O": -2.08}}, "run_times": ["r²SCAN+rVV10 relaxation, perturbation theory with a field and Allen–Feldman sums in our DFT code (100 atoms): 430 s on 16 vCPUs (AMD EPYC)."]}